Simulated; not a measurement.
{"formula": "Ce(SO4)(OH)", "space_group": "P2_1/c", "property": "magnetic ground state among collinear orders", "method": {"name": "r²SCAN+U (U = 1 eV on Ce)", "program": "dft", "known_error": "On oxides and halides of Ce and uranium we have tested it on only two measured magnets, which are too few to give its error."}, "notes": ["The moments are spins alone, and a site's is that within a sphere whose radius is about 0.4 of its atom's shortest bond.", "The electrons with a U may settle in several states, and this is the lowest that a search found in this cell. The moment on Ce is the spin alone, without the orbital moment, which opposes the spin and is usually larger.", "In our tests on UO₂, CeO₂ and CeF₃, the gap in r²SCAN+U was about 1 to 3 eV too narrow (against the measured gaps in Chen and Kaltsoyannis, J. Phys. Chem. C 126, 11426, 2022; Lukens et al., Chemical Science, 2023; and Itoh et al., Journal of Luminescence, 2009)."], "caution": "Some of these results are doubtful; see the notes after them.", "values": {"magnetic_order": "ferromagnetic", "kind_of_order_is_decided_in_this_method": false, "net_moment_μB_per_formula_unit": 1.0, "magnetisation_T": 0.12, "site_moments_μB": {"Ce": 0.95}, "list_of_orders": [{"order": "spins opposed in none of the Ce–Ce pairs at 3.72 Å, all at 3.96 Å and none at 4.37 Å", "energy_meV_per_magnetic_atom": -0.2}, {"order": "spins opposed in none of the Ce–Ce pairs at 3.72 Å, all at 3.96 Å and all at 4.37 Å", "energy_meV_per_magnetic_atom": -0.2}, {"order": "spins opposed in all of the Ce–Ce pairs at 3.72 Å, none at 3.96 Å and none at 4.37 Å", "energy_meV_per_magnetic_atom": 0.0}, {"order": "parallel spins", "energy_meV_per_magnetic_atom": 0}]}, "structure": {"cell": {"a": 4.541, "b": 12.606, "c": 7.099, "beta": 111.41}, "sites": [["Ce", "4e", 0.1612, 0.0672, 0.3045], ["H", "4e", 0.2063, 0.6544, 0.9681], ["S", "4e", 0.4024, 0.144, 0.885], ["O", "4e", 0.1993, 0.0684, 0.9478], ["O", "4e", 0.2249, 0.2429, 0.8147], ["O", "4e", 0.2328, 0.5866, 0.0373], ["O", "4e", 0.3072, 0.6652, 0.4422], ["O", "4e", 0.4691, 0.0949, 0.7157]], "relaxed_in": "r²SCAN+U (U = 1 eV on Ce)", "starting_structure": "a measured one from the Crystallography Open Database"}, "ground_state": {"method": "r²SCAN+U", "program": "dft", "energy_above_hull_meV_per_atom": 0}, "notes_on_the_results": {"notes": ["By their coarse meshes of k-points, the list's energies can be several meV off.", "The lowest orders that were compared lie within 1 meV per magnetic atom of each other, so in this method the crystal would order only below about 10 K, if at all, unless other pairs of spins couple more strongly.", "The magnetic order is undecided, since the lowest states are too close to rank with confidence. One of them has opposed spins and no net moment, and the values are for another.", "This is the lowest state found from 15 collinear starts. The list's distances and energies, per Ce, are from rougher runs with fewer k-points, on the structure relaxed from parallel spins. With the full k-points, and relaxed only where that promised a gain, the best other state lies within 0.1 meV per Ce of it. In the rougher runs, an opposed order at 0.0 meV per Ce has a gap in r²SCAN+U that is 0.06 eV wider than parallel spins'. The list leaves out further states, from 0.0 up."]}}